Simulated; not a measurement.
{"material": "amorphous SiO₂/largely crystalline HfO₂ with an oxide layer of 75% Ba and 25% Ga", "family": "dipole layers between amorphous silica and largely crystalline hafnia", "design": {"dopant": "Ba", "codopant": "Ga", "share": 25}, "added_cations_1e14_per_cm2": {"Ba": 5.44, "Ga": 1.81}, "method": "Learned potentials made this structure. NEP89 quenched the two films, and PET-MAD relaxed them, and then, with every mass set to 25 u, melted the middle of the stack at 5000 K, held it at 3200 K for 4.5 ps, cooled it to 1400 K in 9 ps and then to 100 K, and relaxed it. r²SCAN at 500 eV (PAW, Γ point, dipole correction) then relaxed it for up to 12 steps, towards 0.12 eV/Å. Atoms tagged 0 stayed where the potentials put them, and those tagged 2 moved as one body. The undoped stacks' and crystalline oxides' values were calculated beforehand in the DFT code, with the same PAW files. A threshold shift is the vacuum step of a blank, which is the same stack with a layer of HfO₂, less this stack's.", "check_against_measurements": "This method missed its check: for six elements, differences between mean shifts were 0.32 V off, where 0.25 was allowed and predicting no change gives 0.44. That supports a large change's direction, and not its size. The other quantities are unchecked. No measured shift was compared for Ba. No measured shift was compared for Ga.", "limits": "There is no silicon channel, gate metal or fixed charge, and the layer was put at the interface by hand. The potentials have no explicit long-range electrostatics. PET-MAD's energies favour large dipoles more than r²SCAN's do, so it probably exaggerates differences between layers. The slab's free faces can set its gap. The melt's height is fixed by an assumed volume for each oxide, which the added thickness mostly repeats.", "note": "This is one small glass. Its step scatters from glass to glass by 0.6 to 1.2 V, depending on the layer, so only the mean of many is a prediction. A state's shares are as the DFT code divides it among the atoms, and another division would give other shares.", "zero_of_the_shifts": "The blank only adds HfO₂ to HfO₂, which should shift nothing, yet its vacuum step lies 0.26 ± 0.05 V from that of the stack with no layer, for an unknown cause. So the zero of these shifts is unsure by about that much, and those from the blank were mostly more negative than the measured ones.", "threshold_shift_of_all_cells_V": {"mean": -0.986, "standard_error": 0.088, "cells": 128, "mean_from_the_stack_with_no_layer": -0.721}, "r2SCAN": {"vacuum_step_hafnia_less_silica_eV": 1.349, "slab_gap_eV": 2.589, "highest_filled_state_shares": {"Si": 0.0, "O": 0.94, "Hf": 0.03, "Ba": 0.02, "Ga": 0.0}, "lowest_empty_state_shares": {"Si": 0.2, "O": 0.71, "Hf": 0.0, "Ba": 0.08, "Ga": 0.01}, "threshold_shift_V": -2.742, "largest_force_left_eV_per_angstrom": 0.165, "dopants": {"Ba": {"effective_coordination_number": 4.13, "oxygen_bond_angstrom": 2.563, "share_of_its_oxygens_on_Si": 0.06, "share_of_its_oxygens_on_Hf": 0.82}, "Ga": {"effective_coordination_number": 3.92, "oxygen_bond_angstrom": 1.852, "share_of_its_oxygens_on_Si": 0.25, "share_of_its_oxygens_on_Hf": 0.5}}, "Si_O_Si_bridges": 47, "oxygens_on_one_Si": 2, "O_O_bonds": 0}, "structure_from_the_learned_potentials": {"cell_angstrom": [10.5, 10.5, 29.0], "elements": "Si O O O O O O O O O Si Si O Si O O O O O Si O O Si Si Si O O Si O O O O O Si Si Si Si O O O Si O Si O O Si O Si O O O O O O O Si Si O O Si O Si Si O O Si O O O O O Si Hf Hf O Hf Hf O O O Hf O Hf O O O O O O O O O O O Hf Hf O O O O O O O O O O O Hf O O O Hf O Hf Hf O Hf O O Hf O Hf Hf O O Hf O O Hf O O Hf Hf O Hf O O O Hf O Hf O O Hf Ba O Ba Ba Ga O Ba O Ga O Ba O O O O Ba O", "tags": "01001000000011111010000110011010001111010101011010101011001001100001111011121212221222222221112211222112122112121211121212221112211121211112122111111111111111111", "positions_angstrom": [[1.001, 0.464, 6.026], [0.8, 9.151, 9.697], [0.733, 9.462, 5.4], [10.414, 1.648, 5.685], [2.877, 8.61, 11.423], [9.079, 9.995, 8.364], [3.467, 5.588, 7.239], [7.79, 6.24, 5.038], [2.524, 7.428, 5.413], [0.857, 7.606, 7.351], [3.625, 1.691, 6.49], [9.263, 5.832, 5.621], [8.492, 1.631, 12.47], [4.22, 9.474, 11.305], [6.018, 1.994, 12.185], [7.239, 3.053, 16.254], [7.305, 6.642, 11.456], [1.061, 4.887, 7.588], [1.929, 2.163, 10.542], [0.24, 6.236, 7.981], [2.949, 3.075, 6.977], [9.174, 3.035, 7.718], [0.988, 7.881, 5.749], [8.079, 5.26, 11.082], [2.5, 3.66, 10.845], [4.939, 6.402, 5.09], [7.831, 2.153, 5.66], [0.75, 1.333, 11.339], [0.277, 6.342, 9.57], [4.55, 7.909, 7.17], [4.811, 1.822, 9.904], [6.599, 3.22, 7.718], [0.977, 0.293, 7.632], [2.572, 4.368, 7.851], [7.457, 2.472, 11.598], [0.054, 10.384, 8.897], [0.468, 6.027, 11.116], [7.478, 9.002, 10.229], [10.41, 6.859, 5.029], [5.456, 8.536, 11.841], [3.802, 6.824, 6.205], [7.712, 2.37, 9.989], [9.294, 2.764, 6.094], [8.065, 4.828, 9.506], [5.089, 1.95, 5.822], [6.469, 7.832, 10.752], [2.951, 4.231, 9.412], [7.906, 3.385, 8.695], [0.556, 2.332, 12.563], [3.947, 0.714, 7.724], [4.011, 0.428, 12.024], [9.305, 6.053, 7.245], [10.298, 1.013, 10.051], [6.349, 5.993, 7.2], [1.614, 4.911, 11.482], [4.579, 1.88, 11.501], [7.565, 9.588, 8.694], [6.233, 4.165, 5.264], [0.68, 7.5, 11.831], [6.339, 5.727, 5.594], [6.504, 0.295, 8.468], [4.972, 0.547, 8.914], [1.304, 8.902, 11.209], [2.498, 0.951, 5.578], [7.126, 8.416, 7.675], [6.422, 2.822, 6.131], [9.533, 4.225, 5.369], [9.584, 5.432, 11.668], [5.68, 7.174, 9.507], [3.743, 3.257, 11.855], [4.523, 9.732, 9.746], [5.906, 7.376, 7.906], [1.822, 2.77, 19.9], [8.734, 2.774, 19.863], [9.05, 9.447, 18.184], [8.794, 7.067, 23.543], [3.487, 0.255, 18.488], [1.79, 8.321, 21.958], [3.518, 9.427, 20.323], [1.794, 0.346, 22.153], [3.543, 9.733, 22.442], [5.293, 8.321, 21.96], [3.406, 5.356, 18.245], [0.046, 5.917, 23.966], [3.543, 3.11, 23.913], [8.793, 5.594, 22.157], [0.043, 8.357, 23.915], [5.291, 3.071, 21.957], [7.039, 3.109, 23.912], [7.042, 8.36, 23.918], [3.544, 0.67, 23.967], [10.498, 9.483, 20.346], [3.51, 4.236, 20.264], [0.028, 4.63, 16.669], [3.543, 4.482, 22.442], [0.043, 9.732, 22.445], [1.87, 4.041, 18.316], [3.466, 0.109, 16.438], [0.044, 3.109, 23.911], [7.042, 0.67, 23.971], [1.794, 3.072, 21.957], [6.911, 7.043, 19.65], [0.067, 4.228, 20.251], [3.544, 5.919, 23.969], [3.649, 5.321, 16.257], [8.792, 8.321, 21.96], [5.295, 0.346, 22.153], [8.808, 8.206, 19.754], [5.333, 4.526, 18.376], [5.292, 5.596, 22.154], [4.676, 1.918, 18.015], [7.043, 9.732, 22.447], [9.304, 1.73, 17.971], [1.795, 7.066, 23.54], [5.2, 2.894, 19.752], [7.099, 4.298, 20.332], [5.36, 8.374, 19.897], [8.792, 0.345, 22.158], [1.721, 9.425, 18.389], [5.294, 1.817, 23.54], [8.917, 6.774, 18.085], [8.793, 1.818, 23.542], [5.292, 7.067, 23.543], [7.041, 5.92, 23.967], [3.511, 1.643, 20.161], [0.075, 0.226, 18.732], [6.986, 1.842, 19.71], [0.044, 0.67, 23.967], [1.794, 1.819, 23.54], [9.22, 4.077, 14.434], [0.032, 6.995, 20.019], [1.855, 8.008, 19.754], [7.042, 4.483, 22.442], [0.006, 1.651, 20.203], [0.044, 4.483, 22.441], [5.1, 9.425, 18.243], [6.788, 6.305, 16.644], [3.841, 7.035, 19.38], [7.122, 5.438, 18.524], [1.796, 5.597, 22.15], [0.087, 5.442, 18.58], [3.539, 8.36, 23.912], [8.792, 3.071, 21.958], [9.163, 3.144, 16.439], [6.006, 4.628, 15.004], [8.726, 4.186, 18.354], [0.583, 5.906, 14.732], [8.841, 9.749, 14.144], [9.618, 2.515, 13.673], [7.407, 4.078, 11.948], [4.564, 8.416, 16.012], [1.705, 6.621, 18.162], [8.165, 7.609, 16.47], [9.812, 1.526, 15.214], [2.627, 2.447, 16.152], [1.71, 1.437, 18.247], [7.104, 9.003, 15.781], [0.964, 10.299, 11.999], [9.487, 7.618, 15.204], [6.932, 0.605, 17.422], [7.106, 9.439, 20.347]]}, "structure_after_r2SCAN": {"cell_angstrom": [10.5, 10.5, 29.0], "elements": "Si O O O O O O O O O Si Si O Si O O O O O Si O O Si Si Si O O Si O O O O O Si Si Si Si O O O Si O Si O O Si O Si O O O O O O O Si Si O O Si O Si Si O O Si O O O O O Si Hf Hf O Hf Hf O O O Hf O Hf O O O O O O O O O O O Hf Hf O O O O O O O O O O O Hf O O O Hf O Hf Hf O Hf O O Hf O Hf Hf O O Hf O O Hf O O Hf Hf O Hf O O O Hf O Hf O O Hf Ba O Ba Ba Ga O Ba O Ga O Ba O O O O Ba O", "tags": "01001000000011111010000110011010001111010101011010101011001001100001111011121212221222222221112211222112122112121211121212221112211121211112122111111111111111111", "positions_angstrom": [[1.001, 0.464, 6.026], [0.802, 9.125, 9.682], [0.733, 9.462, 5.4], [10.414, 1.648, 5.685], [2.873, 8.554, 11.379], [9.079, 9.995, 8.364], [3.467, 5.588, 7.239], [7.79, 6.24, 5.038], [2.524, 7.428, 5.413], [0.857, 7.606, 7.351], [3.625, 1.691, 6.49], [9.263, 5.832, 5.621], [8.532, 1.62, 12.403], [4.202, 9.44, 11.276], [6.048, 1.859, 12.123], [6.644, 2.927, 15.724], [7.325, 6.628, 11.412], [1.061, 4.887, 7.588], [1.867, 2.164, 10.596], [0.24, 6.236, 7.981], [2.949, 3.075, 6.977], [9.174, 3.035, 7.718], [0.988, 7.881, 5.749], [8.06, 5.224, 11.077], [2.497, 3.634, 10.854], [4.939, 6.402, 5.09], [7.831, 2.153, 5.66], [0.731, 1.288, 11.422], [0.277, 6.325, 9.564], [4.55, 7.909, 7.17], [4.781, 1.81, 9.885], [6.599, 3.22, 7.718], [0.977, 0.293, 7.632], [2.572, 4.368, 7.851], [7.46, 2.443, 11.566], [0.057, 10.375, 8.924], [0.458, 5.989, 11.122], [7.466, 8.998, 10.214], [10.41, 6.859, 5.029], [5.443, 8.515, 11.811], [3.802, 6.824, 6.205], [7.726, 2.342, 9.948], [9.294, 2.764, 6.094], [8.053, 4.828, 9.475], [5.089, 1.95, 5.822], [6.478, 7.815, 10.749], [2.95, 4.18, 9.399], [7.906, 3.385, 8.695], [0.572, 2.203, 12.716], [3.947, 0.714, 7.724], [3.985, 0.393, 11.994], [9.305, 6.053, 7.245], [10.304, 0.977, 10.092], [6.349, 5.993, 7.2], [1.63, 4.895, 11.46], [4.587, 1.842, 11.491], [7.565, 9.588, 8.694], [6.233, 4.165, 5.264], [0.662, 7.464, 11.817], [6.339, 5.727, 5.594], [6.504, 0.295, 8.468], [4.97, 0.534, 8.917], [1.29, 8.859, 11.206], [2.498, 0.951, 5.578], [7.126, 8.416, 7.675], [6.422, 2.822, 6.131], [9.533, 4.225, 5.369], [9.578, 5.357, 11.624], [5.678, 7.164, 9.494], [3.761, 3.222, 11.834], [4.51, 9.712, 9.719], [5.906, 7.376, 7.906], [0.816, 3.043, 19.835], [7.76, 3.038, 19.805], [8.091, 9.744, 18.137], [7.779, 7.339, 23.488], [2.508, 0.509, 18.424], [0.776, 8.593, 21.903], [2.494, 9.72, 20.254], [0.779, 0.619, 22.098], [2.528, 10.005, 22.387], [4.278, 8.593, 21.905], [2.332, 5.644, 18.286], [-0.968, 6.189, 23.911], [2.528, 3.382, 23.858], [7.779, 5.867, 22.102], [-0.972, 8.629, 23.86], [4.277, 3.343, 21.902], [6.024, 3.381, 23.858], [6.028, 8.632, 23.863], [2.53, 0.942, 23.912], [9.534, 9.744, 20.282], [2.501, 4.508, 20.169], [-1.15, 5.153, 16.652], [2.529, 4.754, 22.387], [-0.972, 10.004, 22.39], [0.78, 4.327, 18.248], [2.462, 0.286, 16.366], [-0.971, 3.381, 23.856], [6.028, 0.942, 23.916], [0.779, 3.344, 21.902], [5.864, 7.329, 19.605], [-0.995, 4.477, 20.198], [2.529, 6.192, 23.914], [2.548, 5.821, 16.287], [7.778, 8.594, 21.905], [4.28, 0.618, 22.098], [7.775, 8.513, 19.707], [4.324, 4.782, 18.239], [4.277, 5.868, 22.099], [3.733, 2.195, 17.878], [6.028, 10.004, 22.392], [8.376, 2.006, 17.888], [0.78, 7.339, 23.485], [4.209, 3.152, 19.679], [6.067, 4.572, 20.258], [4.337, 8.648, 19.871], [7.778, 0.617, 22.103], [0.739, 9.689, 18.312], [4.279, 2.089, 23.486], [7.837, 7.052, 18.075], [7.778, 2.09, 23.487], [4.278, 7.339, 23.488], [6.027, 6.192, 23.912], [2.546, 1.924, 20.055], [-0.885, 0.494, 18.67], [5.993, 2.122, 19.636], [-0.971, 0.942, 23.912], [0.78, 2.091, 23.485], [9.194, 4.131, 14.342], [-1.027, 7.278, 19.988], [0.803, 8.318, 19.735], [6.027, 4.755, 22.387], [-0.978, 1.909, 20.145], [-0.97, 4.755, 22.386], [4.106, 9.683, 18.192], [5.868, 6.302, 16.504], [2.825, 7.31, 19.349], [6.129, 5.707, 18.529], [0.781, 5.869, 22.095], [-0.971, 5.742, 18.576], [2.524, 8.632, 23.857], [7.778, 3.343, 21.903], [8.414, 3.366, 16.317], [4.636, 4.39, 15.605], [7.649, 4.381, 18.236], [-0.009, 6.31, 14.966], [8.007, 10.13, 14.531], [9.532, 2.53, 13.696], [7.34, 4.039, 11.877], [3.622, 8.521, 16.047], [0.662, 6.902, 18.174], [7.186, 7.639, 16.327], [9.486, 1.693, 15.344], [1.523, 2.438, 15.951], [0.752, 1.709, 18.19], [6.116, 9.091, 15.826], [1.014, 10.25, 11.995], [8.567, 7.838, 15.154], [6.007, 0.793, 17.445], [6.089, 9.729, 20.265]]}, "run_times": ["melt and quench of 2 cells with the learned potential PET-MAD, 64 runs (161 atoms): 2,061 to 5,702 s each on 4 vCPUs (AMD EPYC, Intel Xeon).", "r²SCAN relaxation, 128 runs (161 atoms): 118 to 1,322 s each on 16 vCPUs (AMD EPYC, Intel Xeon).", "HSE06 single point, 4 runs (161 atoms): 533 to 965 s each on 16 vCPUs (AMD EPYC, Intel Xeon)."]}